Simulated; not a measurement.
{"formula": "Hg4Te3S", "space_group": "P-4m2", "property": "Raman spectrum", "method": {"name": "harmonic modes at Γ, from force constants by displacements in r²SCAN+rVV10", "program": "The DFT code, with our own scripts for the modes and their symmetries", "known_error": "In our tests on 8 metals, half of 23 measured Raman lines were met within 2.1%, but three were 13 to 15% off."}, "notes": ["Only a few kinds of bond are examined in naming a mode's motion, so it may also stretch others.", "The lines' areas aren't calculated.", "The k-points can move a metal's low modes far: in our tests a denser mesh raised one by half in one metal, and made a large imaginary one real in another.", "The values leave out spin–orbit coupling."], "caution": "Some of these results are doubtful; see the notes after them.", "values": {"lines_allowed_by_symmetry": 14, "strongest_line_cm-1": null, "strongest_line_percent_of_area": null, "strongest_line_efficiency_1e-9_per_cm_per_sr": null, "total_efficiency_1e-9_per_cm_per_sr": null, "lines": [{"frequency_cm-1": 3, "symmetry": "E", "kinetic_energy_and_motion": "Hg 81%, Te 19%"}, {"frequency_cm-1": 16, "symmetry": "E", "kinetic_energy_and_motion": "Hg 78%, Te 22%"}, {"frequency_cm-1": 27, "symmetry": "E", "kinetic_energy_and_motion": "Hg 82%"}, {"frequency_cm-1": 61, "symmetry": "A1", "kinetic_energy_and_motion": "Hg 74%, Te 26%"}, {"frequency_cm-1": 65, "symmetry": "B2", "kinetic_energy_and_motion": "Hg 83%"}, {"frequency_cm-1": 91, "symmetry": "A1", "kinetic_energy_and_motion": "Hg 99%"}, {"frequency_cm-1": 110, "symmetry": "E", "kinetic_energy_and_motion": "Te 61%, Hg 37%"}, {"frequency_cm-1": 112, "symmetry": "B2", "kinetic_energy_and_motion": "Te 62%, Hg 35%"}, {"frequency_cm-1": 125, "symmetry": "E", "kinetic_energy_and_motion": "Te 73%, Hg 27%"}, {"frequency_cm-1": 130, "symmetry": "E", "kinetic_energy_and_motion": "Te 75%, Hg 24%"}, {"frequency_cm-1": 134, "symmetry": "B2", "kinetic_energy_and_motion": "Te 88%"}, {"frequency_cm-1": 136, "symmetry": "A1", "kinetic_energy_and_motion": "Te 73%, Hg 27%"}, {"frequency_cm-1": 205, "symmetry": "E", "kinetic_energy_and_motion": "S 89%; stretches Hg–S"}, {"frequency_cm-1": 214, "symmetry": "B2", "kinetic_energy_and_motion": "S 92%; stretches Hg–S"}], "optical_modes_by_where_symmetry_allows_them": {"Raman": "3A1", "Raman and infrared": "4B2 + 7E"}}, "structure": {"cell": {"a": 4.521, "c": 12.639}, "sites": [["Hg", "2g", 0, 0.5, 0.1328], ["Hg", "2g", 0, 0.5, 0.6036], ["Te", "1a", 0, 0, 0], ["Te", "2f", 0.5, 0.5, 0.2648], ["S", "1d", 0, 0, 0.5]], "relaxed_in": "r²SCAN+rVV10", "starting_structure": "a calculated one, made by putting other elements into a structure from the Materials Project or the Crystallography Open Database and relaxing it with the learned potential PET-OMat"}, "ground_state": {"method": "r²SCAN+rVV10", "program": "dft", "energy_above_hull_meV_per_atom": 30, "magnetic_order": "none"}, "notes_on_the_results": {"notes": ["In r²SCAN+rVV10 the crystal has no gap, so any laser would be in resonance.", "The lowest frequency is too near zero to tell whether the crystal would distort, since for such a vibration a real one under 20 cm⁻¹ can't be told from an imaginary one.", "Its harmonic spectrum, by frozen waves, has a mode of 14i cm⁻¹ at M, so the crystal may distort at 0 K, and all of this is for the undistorted structure.", "The remaining notes are on the crystal's structure and ground state.", "The ground state's bands, in r²SCAN+rVV10, touch or overlap only slightly, and that functional can close a real gap."]}, "run_times": {"this_property": ["r²SCAN+rVV10 finite-difference Γ-point phonons with their ground state (8 atoms, 384 k-points): 5.3 min on 16 vCPUs (AMD EPYC)."]}}